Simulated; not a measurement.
{"series": "Ions by the loss of Cl from Mo(NtBu)ₙCl2, in the gas", "what_changes": "the number of NtBu ligands, n", "about": "These values are gathered from the members' own records, and the series may have further members that aren't given here. A pair of members is compared in the methods that have both. The methods disagree on it if two put it in opposite orders, each by more than any stated margin, and it's otherwise too close to tell if one is within that margin. Signs are counted likewise. A percentage is null where the mean size is within the margin. Agreement between methods doesn't show that they're right.", "quantities": [{"quantity": "the threshold at 0 K of dissociative attachment, with the electron on what is lost, in eV", "methods_and_checks": ["A threshold is the least energy that an electron has to bring for the parts at rest, with no barrier or resonance calculated, and a negative one means that the step gives out energy. Single points in PySCF, in a triple-zeta basis with diffuse functions (quadruple zeta for CCSD(T)), on ωB97X-D3(BJ) structures, with a shared spin–orbit shift and, unless the value is vertical, zero-point energy. A member may never have been made. Each ion has the lowest form that any start reached. Other isomers weren't searched for, and may lie lower. Thresholds of attachment aren't checked against measurements."], "members": [{"member": "e⁻ + MoCl2 → MoCl + Cl⁻", "ωB97M-V": 0.35, "PBE0-D3(BJ)": 0.38, "r²SCAN-D4": 0.39, "B2GP-PLYP-D3(BJ)": 0.44, "CCSD(T)": 0.39}, {"member": "e⁻ + Mo(NtBu)Cl2 → Mo(NtBu)Cl + Cl⁻", "ωB97M-V": 0.65, "PBE0-D3(BJ)": 0.67, "r²SCAN-D4": 0.69, "B2GP-PLYP-D3(BJ)": 0.79}, {"member": "e⁻ + Mo(NtBu)2Cl2 → Mo(NtBu)2Cl + Cl⁻", "note": "In the reference determinant of B2GP-PLYP-D3(BJ), Mo(NtBu)2Cl is a mixture of spins (⟨S²⟩ is 0.91, against 0.75 for a pure doublet), which makes B2GP-PLYP-D3(BJ) less sure.", "ωB97M-V": 0.53, "PBE0-D3(BJ)": 0.69, "r²SCAN-D4": 0.75, "B2GP-PLYP-D3(BJ)": 1.06}], "agreement": {"margin": 0.05, "all methods": {"on_each_member's_sign": {"agree": 3, "disagree": 0}, "on_each_pair's_order": {"agree": 2, "disagree": 1}}, "PBE0-D3(BJ) against ωB97M-V": {"on_each_member's_sign": {"agree": 3, "disagree": 0}, "on_each_pair's_order": {"agree": 2, "disagree": 0, "too_close_to_tell": 1}, "mean_difference": 0.07, "mean_absolute_difference_as_percent_of_the_mean_size": 13.7, "mean_absolute_difference_in_changes_between_members_as_percent_of_their_mean_size": 46.7}, "r²SCAN-D4 against ωB97M-V": {"on_each_member's_sign": {"agree": 3, "disagree": 0}, "on_each_pair's_order": {"agree": 2, "disagree": 1}, "mean_difference": 0.1, "mean_absolute_difference_as_percent_of_the_mean_size": 19.6, "mean_absolute_difference_in_changes_between_members_as_percent_of_their_mean_size": 60.0}, "B2GP-PLYP-D3(BJ) against ωB97M-V": {"on_each_member's_sign": {"agree": 3, "disagree": 0}, "on_each_pair's_order": {"agree": 2, "disagree": 1}, "mean_difference": 0.253, "mean_absolute_difference_as_percent_of_the_mean_size": 49.7, "mean_absolute_difference_in_changes_between_members_as_percent_of_their_mean_size": 146.7}}}, {"quantity": "the threshold at 0 K of dissociative ionisation, in eV", "methods_and_checks": ["A threshold is the least energy that an electron has to bring for the parts at rest, with no barrier or resonance calculated, and a negative one means that the step gives out energy. Single points in PySCF, in a triple-zeta basis with diffuse functions (quadruple zeta for CCSD(T)), on ωB97X-D3(BJ) structures, with a shared spin–orbit shift and, unless the value is vertical, zero-point energy. A member may never have been made. Each ion has the lowest form that any start reached. Other isomers weren't searched for, and may lie lower. The check that follows covers only the members that are marked as within it. On 16 measured thresholds of dissociative ionisation (of halomethanes, three hydrides and three carbonyls), ωB97M-V is off by a mean of 0.25 eV (2.1%), which passes the limit of 3% that was set beforehand, as do its trends."], "members": [{"member": "e⁻ + MoCl2 → MoCl⁺ + Cl + 2 e⁻", "ωB97M-V": 11.93, "PBE0-D3(BJ)": 12.03, "r²SCAN-D4": 12.27, "B2GP-PLYP-D3(BJ)": 11.99, "CCSD(T)": 12.06}, {"member": "e⁻ + Mo(NtBu)Cl2 → Mo(NtBu)Cl⁺ + Cl + 2 e⁻", "note": "In the reference determinant of B2GP-PLYP-D3(BJ), Mo(NtBu)Cl⁺ is a mixture of spins (⟨S²⟩ is 2.28, against 2.00 for a pure triplet), which makes B2GP-PLYP-D3(BJ) less sure.", "ωB97M-V": 11.56, "PBE0-D3(BJ)": 11.51, "r²SCAN-D4": 11.55, "B2GP-PLYP-D3(BJ)": 11.62}, {"member": "e⁻ + Mo(NtBu)2Cl2 → Mo(NtBu)2Cl⁺ + Cl + 2 e⁻", "ωB97M-V": 11.51, "PBE0-D3(BJ)": 11.44, "r²SCAN-D4": 11.48, "B2GP-PLYP-D3(BJ)": 11.4}], "agreement": {"margin": 0.05, "all methods": {"on_each_member's_sign": {"agree": 3, "disagree": 0}, "on_each_pair's_order": {"agree": 2, "disagree": 0, "too_close_to_tell": 1}}, "PBE0-D3(BJ) against ωB97M-V": {"on_each_member's_sign": {"agree": 3, "disagree": 0}, "on_each_pair's_order": {"agree": 2, "disagree": 0, "too_close_to_tell": 1}, "mean_difference": -0.00667, "mean_absolute_difference_as_percent_of_the_mean_size": 0.6, "mean_absolute_difference_in_changes_between_members_as_percent_of_their_mean_size": 40.5}, "r²SCAN-D4 against ωB97M-V": {"on_each_member's_sign": {"agree": 3, "disagree": 0}, "on_each_pair's_order": {"agree": 2, "disagree": 0, "too_close_to_tell": 1}, "mean_difference": 0.1, "mean_absolute_difference_as_percent_of_the_mean_size": 1.1, "mean_absolute_difference_in_changes_between_members_as_percent_of_their_mean_size": 88.1}, "B2GP-PLYP-D3(BJ) against ωB97M-V": {"on_each_member's_sign": {"agree": 3, "disagree": 0}, "on_each_pair's_order": {"agree": 2, "disagree": 0, "too_close_to_tell": 1}, "mean_difference": 0.00333, "mean_absolute_difference_as_percent_of_the_mean_size": 0.7, "mean_absolute_difference_in_changes_between_members_as_percent_of_their_mean_size": 40.5}}}, {"quantity": "the threshold at 0 K of dissociative attachment, with the electron on what remains, in eV", "methods_and_checks": ["A threshold is the least energy that an electron has to bring for the parts at rest, with no barrier or resonance calculated, and a negative one means that the step gives out energy. Single points in PySCF, in a triple-zeta basis with diffuse functions (quadruple zeta for CCSD(T)), on ωB97X-D3(BJ) structures, with a shared spin–orbit shift and, unless the value is vertical, zero-point energy. A member may never have been made. Each ion has the lowest form that any start reached. Other isomers weren't searched for, and may lie lower. Thresholds of attachment aren't checked against measurements."], "members": [{"member": "e⁻ + MoCl2 → MoCl⁻ + Cl", "note": "The quintet of MoCl⁻ lies too close to its septet to be sure of its spin.", "ωB97M-V": 2.82, "PBE0-D3(BJ)": 2.76, "r²SCAN-D4": 2.79, "B2GP-PLYP-D3(BJ)": 2.88, "CCSD(T)": 2.69}, {"member": "e⁻ + Mo(NtBu)Cl2 → Mo(NtBu)Cl⁻ + Cl", "note": "In the reference determinant of B2GP-PLYP-D3(BJ), Mo(NtBu)Cl⁻ is a mixture of spins (⟨S²⟩ is 2.17, against 2.00 for a pure triplet), which makes B2GP-PLYP-D3(BJ) less sure.", "ωB97M-V": 2.86, "PBE0-D3(BJ)": 3.19, "r²SCAN-D4": 3.37, "B2GP-PLYP-D3(BJ)": 2.97}, {"member": "e⁻ + Mo(NtBu)2Cl2 → Mo(NtBu)2Cl⁻ + Cl", "note": "ωB97M-V lies 0.36 eV outside the other functionals' range for this value, so the main value is unsure. In smaller compounds of transition metals where it did so, CCSD(T) usually lay towards the others.", "ωB97M-V": 2.36, "PBE0-D3(BJ)": 2.72, "r²SCAN-D4": 2.88, "B2GP-PLYP-D3(BJ)": 2.89}], "agreement": {"margin": 0.05, "all methods": {"on_each_member's_sign": {"agree": 3, "disagree": 0}, "on_each_pair's_order": {"agree": 1, "disagree": 1, "too_close_to_tell": 1}}, "PBE0-D3(BJ) against ωB97M-V": {"on_each_member's_sign": {"agree": 3, "disagree": 0}, "on_each_pair's_order": {"agree": 1, "disagree": 0, "too_close_to_tell": 2}, "mean_difference": 0.21, "mean_absolute_difference_as_percent_of_the_mean_size": 9.3, "mean_absolute_difference_in_changes_between_members_as_percent_of_their_mean_size": 84.0}, "r²SCAN-D4 against ωB97M-V": {"on_each_member's_sign": {"agree": 3, "disagree": 0}, "on_each_pair's_order": {"agree": 1, "disagree": 1, "too_close_to_tell": 1}, "mean_difference": 0.333, "mean_absolute_difference_as_percent_of_the_mean_size": 13.2, "mean_absolute_difference_in_changes_between_members_as_percent_of_their_mean_size": 110.0}, "B2GP-PLYP-D3(BJ) against ωB97M-V": {"on_each_member's_sign": {"agree": 3, "disagree": 0}, "on_each_pair's_order": {"agree": 1, "disagree": 0, "too_close_to_tell": 2}, "mean_difference": 0.233, "mean_absolute_difference_as_percent_of_the_mean_size": 8.7, "mean_absolute_difference_in_changes_between_members_as_percent_of_their_mean_size": 94.0}}}]}